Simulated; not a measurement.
{"formula": "ZrNb3O6", "space_group": "R-3", "property": "Seebeck coefficient against doping and temperature", "of": {"carriers": "electrons"}, "method": {"name": "Boltzmann equation at a constant relaxation time, on r²SCAN's bands with spin–orbit coupling", "program": "The DFT code and BoltzTraP2 26.3.1"}, "notes": ["BoltzTraP2 interpolated the bands from 67 k-points that symmetry leaves distinct, and misses further points near the edges by about 1 meV.", "Each mass is that of one parabolic band with as many electrons and the same conductivity or Seebeck coefficient. Those are of the electrons alone, and count the undoped crystal's own among them.", "The values without an axis are for grains of all orientations side by side.", "While one sign of carrier conducts, the coefficient depends on how the relaxation time changes with energy, and not on its length. The second set of values has scattering in proportion to the density of states, which in doped crystals missed measurements by more, nearly always falling short, and sometimes had the wrong sign.", "The highest power factor is sought among the dopings of 10¹⁷ to 10²¹ per cm³ that give the coefficient the carriers' own sign, and leave the Fermi level within 0.5 eV of the gap.", "Doping only moves the Fermi level in the static crystal's bands, which is crude at 10²¹ per cm³. Phonon drag and polarons are left out, and whether the crystal can be so doped or so heated isn't calculated.", "The remaining notes are on the crystal's structure and ground state.", "The gap in r²SCAN is typically 20 to 30% too narrow, by our tests."], "caution": "Some of these results are doubtful; see the notes after them.", "values": {"net_doping_per_cm3": [1e+18, 1e+19, 1e+20, 1e+21], "seebeck_coefficient_microvolt_per_K": {"300 K": [-733, -535, -336, -136], "600 K": [-762, -563, -364, -158], "900 K": [-377, -562, -370, -162]}, "seebeck_coefficient_with_scattering_by_density_of_states_microvolt_per_K": {"300 K": [-726, -527, -331, -145], "600 K": [-772, -574, -376, -173], "900 K": [-104, -566, -383, -177]}, "seebeck_coefficient_by_axis_microvolt_per_K": {"a": {"300 K": [-730, -531, -333, -134], "600 K": [-761, -563, -364, -158], "900 K": [-310, -561, -371, -163]}, "c": {"300 K": [-740, -542, -343, -139], "600 K": [-762, -563, -364, -156], "900 K": [-539, -564, -368, -159]}}, "conductivity_over_relaxation_time_1e18_per_ohm_m_s": {"300 K": [0.0065, 0.065, 0.65, 5.8], "600 K": [0.0049, 0.049, 0.49, 4.5], "900 K": [0.0062, 0.039, 0.39, 3.5]}, "conductivity_over_relaxation_time_by_axis_1e18_per_ohm_m_s": {"a": {"300 K": [0.0066, 0.066, 0.65, 5.8], "600 K": [0.0049, 0.049, 0.49, 4.4], "900 K": [0.0065, 0.039, 0.39, 3.5]}, "c": {"300 K": [0.0064, 0.064, 0.63, 5.9], "600 K": [0.0049, 0.049, 0.49, 4.5], "900 K": [0.0054, 0.039, 0.38, 3.5]}}, "undoped_seebeck_coefficient_microvolt_per_K": {"600 K": 299, "900 K": 191}, "undoped_seebeck_coefficient_with_scattering_by_density_of_states_microvolt_per_K": {"600 K": 745, "900 K": 431}, "undoped_seebeck_coefficient_by_axis_microvolt_per_K": {"a": {"600 K": 413, "900 K": 273}, "c": {"600 K": -82, "900 K": -87}}, "undoped_conductivity_over_relaxation_time_1e18_per_ohm_m_s": {"600 K": 8e-05, "900 K": 0.0054}, "undoped_conductivity_over_relaxation_time_by_axis_1e18_per_ohm_m_s": {"a": {"600 K": 9.3e-05, "900 K": 0.0062}, "c": {"600 K": 5.5e-05, "900 K": 0.0037}}, "undoped_carriers_of_each_sign_per_cm3": {"600 K": 5800000000000000.0, "900 K": 5.1e+17}, "fermi_level_above_the_conduction_band_bottom_eV": {"300 K": [-0.17, -0.11, -0.05, 0.03], "600 K": [-0.38, -0.26, -0.14, -0.01], "900 K": [-0.58, -0.42, -0.24, -0.04]}, "conductivity_mass_in_electron_masses": {"300 K": [4.3, 4.3, 4.4, 4.8], "600 K": [5.7, 5.7, 5.8, 6.3], "900 K": [7.2, 7.2, 7.3, 8.1]}, "seebeck_mass_in_electron_masses": {"300 K": [6.4, 6.4, 6.3, 5.3], "600 K": [4.0, 4.0, 3.9, 3.3], "900 K": [2.8, 2.8, 2.7, 2.3]}, "highest_power_factor_over_relaxation_time_1e10_W_per_m_K2_s": {"300 K": 12, "600 K": 12, "900 K": 9.7}, "doping_at_that_power_factor_per_cm3": {"300 K": 6e+20, "600 K": 7e+20, "900 K": 7e+20}, "seebeck_coefficient_at_that_power_factor_microvolt_per_K": {"300 K": -186, "600 K": -197, "900 K": -202}, "gap_of_these_bands_eV": 1.22}, "structure": {"cell": {"a": 8.179, "c": 14.559}, "sites": [["Zr", "6c", 0, 0, 0.2232], ["Nb", "18f", 0.0217, 0.2094, 0.4224], ["O", "18f", 0.0219, 0.2042, 0.6722], ["O", "18f", 0.0799, 0.503, 0.8302]], "relaxed_in": "r²SCAN", "starting_structure": "a guess, made by putting other elements into another crystal's structure, and relaxing or resizing it with learned potentials"}, "ground_state": {"method": "r²SCAN", "program": "dft", "energy_above_hull_meV_per_atom": 0, "magnetic_order": "none"}, "notes_on_the_results": {"notes": ["The undoped crystal's own electrons and holes change the coefficient by 10 μV/K or more up to 10¹⁸ per cm³ at 900 K, and the second set's often at heavier doping and lower temperature too. Those values hang on the gap, and on giving electrons and holes the same relaxation time. r²SCAN usually makes a gap too narrow. HSE06 gives these bands a gap of 1.93 eV.", "The bands have a gap of 1.22 eV, against a gap of 1.22 eV without spin–orbit coupling.", "Within 0.3 eV of their bottom, the conduction bands have minima at the zone-boundary point k = (0, 0.5, 1) (3 valleys). Here k is in the reciprocal axes of the conventional cell. Valleys with a barrier of under 15 meV between them count as one.", "The undoped values hang on the gap, and the coefficient above all on the assumption that electrons and holes have the same relaxation time. At 600 K they hold only for a perfect crystal, since a real one's defects can outnumber so few carriers. At 600 K the coefficient can be tens of μV/K off, since the sums count no state over 18 kT from the Fermi level. At 300 K the gap is too wide for the sums to give them."], "on_the_method": {"known_error": "In our only tests with gaps over 1 eV in r²SCAN, on three oxides and TiCoSb, whose gaps reach 2.2 eV, it fell short of all 14 measured coefficients, typically by a third."}}, "run_times": {"this_property": ["r²SCAN+SOC single point with band energies, 2 runs (20 atoms, 50 k-points): 25 s (bands at 30 k-points) and 33 s (bands at 77 k-points) on 16 vCPUs (AMD EPYC).", "BoltzTraP2, band interpolation and Boltzmann transport (20 atoms, 12 bands, 67 irreducible k-points): 3 s on 4 vCPUs (AMD EPYC).", "BoltzTraP2, band interpolation and search for valleys (20 atoms, 12 bands, 67 irreducible k-points): 2 s on 4 vCPUs (AMD EPYC).", "Together these used 16 vCPU-minutes."]}}